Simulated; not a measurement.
{"formula": "LaMn2Si", "space_group": "R3m", "property": "electric field gradients and quadrupole couplings", "method": {"name": "r²SCAN", "program": "dft", "known_error": "In our tests on 74 crystals, none a known magnet or with a U, 83 quadrupole couplings lay typically 10% from the measured ones, but small ones can be far off, and in four salts with nearly degenerate d orbitals Fe's Mössbauer splittings were mostly 1.6 to 3 times too large."}, "notes": ["The gradients are for atoms at rest. Vzz is the tensor's principal value of largest size. A coupling is the size of eQVzz/h, for the isotope's tabulated quadrupole moment Q (Stone, IAEA, INDC(NDS)-0833, 2021). A site's number counts its element's sites in the structure's order.", "The gradients are those of the magnetic state, whose order, uneven filling of the orbitals or slight distortion can give a site a gradient or an asymmetry that the structure's symmetry forbids. Where it makes a site's atoms differ, the largest is given. An NQR line leaves out the hyperfine field of that order, which would split it.", "The remaining notes are on the crystal's structure and ground state.", "r²SCAN can give a metal moments that are too large, or that the real one lacks, and can choose the wrong order.", "r²SCAN's large moments on Mn made several metals' volumes over 5% too large in our tests."], "caution": "Some of these results are doubtful; see the notes after them.", "structure": {"cell": {"a": 4.187, "c": 16.424}, "sites": [["La", "3a", 0, 0, 0], ["Mn", "3a", 0, 0, 0.1975], ["Mn", "3a", 0, 0, 0.5046], ["Si", "3a", 0, 0, 0.7932]], "relaxed_in": "r²SCAN", "starting_structure": "a calculated one from the Alexandria database"}, "values": {"sites": {"La": {"Vzz_1e21_V_per_m2": -3.68, "asymmetry": 0.0, "isotope": "139La", "quadrupole_coupling_size_MHz": 18.3, "highest_NQR_line_MHz": 3.93}, "Mn1": {"Vzz_1e21_V_per_m2": 2.5, "asymmetry": 0.0, "Vzz_axis": "along c", "isotope": "55Mn", "quadrupole_coupling_size_MHz": 20.0, "highest_NQR_line_MHz": 6.0}, "Mn2": {"Vzz_1e21_V_per_m2": 3.18, "asymmetry": 0.0, "Vzz_axis": "along c", "isotope": "55Mn", "quadrupole_coupling_size_MHz": 25.4, "highest_NQR_line_MHz": 7.62}, "Si": {"Vzz_1e21_V_per_m2": 0.03}}}, "ground_state": {"method": "r²SCAN", "program": "dft", "energy_above_hull_meV_per_atom": 63, "magnetic_order": "antiferromagnetic"}, "notes_on_the_results": {"notes": ["By Löwdin's projections, Mn1's d orbitals hold 5.58 electrons, and dxy + dx²−y² − (dxz + dyz)/2 − dz² is +0.05, with z along the axis of Vzz; Mn2's d orbitals hold 5.62 electrons, and dxy + dx²−y² − (dxz + dyz)/2 − dz² is +0.05, with z along the axis of Vzz. These counts move charge from anions to cations, so they compare only between sites with like neighbours, and to about 0.03 electron. A positive imbalance makes Vzz more positive, but uneven p orbitals, which aren't counted, often outweigh it.", "At La and Si, a coarser mesh of k-points may change the gradient by up to a quarter, or by 0.04 × 10²¹ V/m² where it is small.", "At Si the asymmetry comes out as 0.00. Only Vzz is given as a value, and it shows only that the gradient is near zero, since in a metal so small a one may be mostly the k-mesh's noise."]}, "run_times": {"this_property": ["r²SCAN single point with electric field gradients, 2 runs (8 atoms, spin-polarised): 23 s (1,250 k-points) and 46 s (2,646 k-points) on 16 vCPUs (AMD EPYC).", "r²SCAN single point (8 atoms, 675 k-points, spin-polarised): 20 s on 16 vCPUs (AMD EPYC).", "Together these used 24 vCPU-minutes."]}}